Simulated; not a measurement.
{"formula": "AgAuTe4", "space_group": "P2/c", "property": "relaxed structure and ground state", "method": {"name": "r²SCAN0", "program": "dft", "in_general": "The crystal is relaxed with density functional theory in a plane-wave PAW code, using r²SCAN0, a hybrid of r²SCAN with a quarter of exact exchange, with spin. DFT starts from a learned potential's guess (PET-MAD or PET-OMat) where that lies near the starting structure, and from the starting structure too where the guess goes far. A few collinear magnetic orders are tried wherever a moment survives, and the relaxation keeps the starting symmetry unless such an order lowers it. All this is at 0 K, for perfectly ordered crystals, without zero-point energy, spin–orbit coupling, a Hubbard U or long-range dispersion forces. Here r²SCAN relaxes each crystal first and searches its magnetic orders. r²SCAN0 then relaxes it again on a coarser k-mesh, and its energy is corrected to the usual mesh by the change that r²SCAN shows between the two. In HSE06, where we tested it, that leaves an error of about 2 meV per atom in an insulator, and up to 20 in a metal. Where both functionals give a crystal no moments and a gap of over 0.15 eV, and r²SCAN shows that the coarser mesh displaces its structure, that is corrected in the same way.", "caveats": ["Spin–orbit coupling, which is left out, may narrow this gap. In our tests on 257 tellurides, pooled over methods from PBE and r²SCAN to hybrids and G₀W₀, it took 0.2 eV off the gap in the median, and up to 0.6."]}, "caution": "Some of these results are doubtful; see the notes after them.", "values": {"volume_Å3_per_atom": 29.68, "density_g_per_cm3": 7.6, "formation_energy_eV_per_atom": -0.124, "band_gap_eV": 0.9, "least_direct_gap_eV": 1.69, "magnetic_order": "none"}, "structure": {"cell": {"a": 9, "b": 4.696, "c": 10.133, "beta": 123.74}, "sites": [["Ag", "2e", 0, 0.0465, 0.25], ["Au", "2b", 0.5, 0.5, 0], ["Te", "4g", 0.2111, 0.46, 0.2059], ["Te", "4g", 0.3055, 0.1237, 0.0411]], "relaxed_in": "r²SCAN0", "starting_structure": "a measured one from the Crystallography Open Database", "before_relaxation": {"space_group": "P2/c", "cell": {"a": 8.864, "b": 4.478, "c": 10.178, "beta": 124.44}, "sites": [["Ag", "2e", 0, 0.0182, 0.25], ["Au", "2b", 0.5, 0.5, 0], ["Te", "4g", 0.2014, 0.4722, 0.2011], ["Te", "4g", 0.3089, 0.0955, 0.0455]]}}, "measured": ["Measured at an unlisted temperature: a = 8.864 Å, b = 4.478 Å, c = 10.178 Å and β = 124.44° (TMPM. Tschermaks Mineralogische und Petrographische Mitteilungen 33, 203, 1984; COD 1509207). The relaxed volume is 6.9% larger. In the measured cell, the relaxed fractional coordinates put every atom within 0.14 Å of its measured place. One Te atom's nearest Te in the measured crystal lies at 2.82 Å, and in the relaxed one those two lie 2.75 Å apart. Either the calculation or the measurement may be at fault, since published coordinates are often much less sure than the cell."], "notes_on_the_results": {"notes": ["Relaxed AgAuTe₄: space group P2/c, 12 atoms in the primitive cell, 29.68 Å³ per atom, 7.60 g/cm³", "Neighbours: Ag has 6 Te (2 at 2.81, 2 at 2.92 and 2 at 3.51 Å) [AgTe₆ octahedron, uneven bonds, angles 68 to 112°]. Au has 6 Te (2 at 2.66, 2 at 2.68 and 2 at 3.55 Å) [AuTe₄ square, angles 85 to 95°; 2 more Te at 4.14 Å]. Te1 has 1 Au at 2.66 Å, 1 Te at 2.75 Å and 2 Ag at 2.92 and 3.51 Å. Te2 has 2 Au at 2.68 and 3.55 Å, 1 Te at 2.75 Å and 1 Ag at 2.81 Å.", "Formation energy: −0.124 eV per atom, from fcc Ag (space group Fm-3m), fcc Au (space group Fm-3m) and trigonal Te (space group P3_121).", "Magnetism: no moments. No lower state with moments came from a search in r²SCAN, or from a start with high spins in r²SCAN0.", "r²SCAN had relaxed the crystal to 29.46 Å³ per atom.", "Band gap (r²SCAN0): 0.90 eV, indirect, from a point near k = (0.07, 0.5, 0.36) to the zone-boundary point k = (0, 0.5, 0). The least direct gap is 1.69 eV, at a point near k = (0.07, 0.48, 0.32). Spin–orbit coupling, which is left out, may narrow this gap. In our tests on 257 tellurides, pooled over methods from PBE and r²SCAN to hybrids and G₀W₀, it took 0.2 eV off the gap in the median, and up to 0.6. Here k is in the reciprocal axes of the conventional cell. On this structure r²SCAN has no gap. r²SCAN0 is meant for wide gaps. In our tests, those that it put under 5 eV were 0.8 eV too wide on average."], "on_the_method": {"caveats": ["Here k is in the reciprocal axes of the conventional cell. On this structure r²SCAN has no gap. r²SCAN0 is meant for wide gaps. In our tests, those that it put under 5 eV were 0.8 eV too wide on average."]}}, "run_times": {"this_calculation": ["r²SCAN single point, 4 runs (12 atoms): from 10 s (48 k-points) to 17 s (128 k-points) on 4 vCPUs (AMD EPYC), summing to 53 s.", "r²SCAN single point, 4 runs (12 atoms): from 20 s (100 k-points, spin-polarised, light settings) to 46 s (270 k-points) on 16 vCPUs (Intel Xeon), summing to 2.0 min.", "r²SCAN relaxation (12 atoms, 112 k-points, 8 steps): 15 s on 16 vCPUs (AMD EPYC).", "r²SCAN0 single point, 3 runs (12 atoms, 48 k-points): from 29 s to 1.8 min (spin-polarised) on 16 vCPUs (AMD EPYC), summing to 3.0 min.", "r²SCAN0 single point, 3 runs (12 atoms, 48 k-points): from 99 s to 21 min (spin-polarised) on 16 vCPUs, summing to 30 min.", "PBEsol+U single point (12 atoms, 12 k-points, spin-polarised): 6 s on 4 vCPUs (AMD EPYC).", "r²SCAN0 relaxation (12 atoms, 48 k-points, 6 steps): 2.1 min on 16 vCPUs (AMD EPYC).", "r²SCAN single point with band energies, 2 runs (12 atoms, 72 k-points): 10 s (bands at 76 k-points) and 28 s (bands at 126 k-points) on 16 vCPUs (AMD EPYC).", "r²SCAN single point with band energies, 2 runs (12 atoms, 72 k-points): 14 s (bands at 17 k-points) and 16 s (bands at 16 k-points) on 4 vCPUs (AMD EPYC).", "r²SCAN0 single point with band energies (12 atoms, 48 k-points, bands at 7 k-points): 70 s on 16 vCPUs (AMD EPYC).", "Together these used 11 vCPU-hours."]}}